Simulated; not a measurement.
{"formula": "Ag2HgSnSeS3", "space_group": "Cm", "property": "orbital make-up of the electronic states", "method": {"name": "r²SCAN+rVV10, with Löwdin's projections of the states", "program": "our DFT code", "known_error": "In our tests on 61 crystals, our DFT code and VASP agreed within 0.05 eV on a centre and 1 point on a share nine times in ten, but another choice of orbitals often changes a share by 10 to 60% of itself, and typically moves a centre by 0.1 eV, or by 0.3 for an early metal's d and 0.7 for a metal's p."}, "notes": ["Our DFT code projects the states on free atoms' orbitals, made orthogonal by Löwdin's method, and our own script averages over energy, so counts and shares are approximate.", "A shell's centre is the mean energy of the middle 80% of its filled states, over all its element's atoms, and its marks are the means around their 10% and 90% points. Its count includes its share of the bonds, so a formally empty shell has one too.", "Energies are from the valence-band top, and states are counted down to −12 eV, or −17 for Hg 5d, Sn 5s, Sn 5p, Se 4p and S 3p. A shell may have gaps between its marks, so its centre is a mean and needn't be a level. Weight in a distant band can pull a mark far out, and the centre too.", "The shares of the highest filled and the lowest empty state are means over any states that are degenerate with them. Those within 0.3 eV can differ, since a flatter band nearby can outweigh that state.", "These states are calculated without spin–orbit coupling, which would split Hg 5d, Se 4p and Sn 5p, and could mix or swap the make-up of the band edges.", "The remaining notes are on the crystal's structure and ground state.", "The ground state's two gaps alone don't show whether spin–orbit coupling has inverted the bands.", "r²SCAN+rVV10 puts Cu's and Ag's filled d levels too high, so such a compound's gap is typically 0.6 to 1.1 eV too narrow, and can close."], "caution": "Some of these results are doubtful; see the notes after them.", "structure": {"cell": {"a": 8.246, "b": 8.095, "c": 7.248, "beta": 124.23}, "sites": [["Ag", "4b", 0, 0.2254, 0], ["Hg", "2a", 0.466, 0, 0.4846], ["Sn", "2a", 0.9735, 0, 0.4836], ["Se", "2a", 0.3462, 0, 0.7523], ["S", "2a", 0.8483, 0, 0.7147], ["S", "4b", 0.3643, 0.2616, 0.2386]], "relaxed_in": "r²SCAN+rVV10", "starting_structure": "a calculated one from the Open Quantum Materials Database"}, "values": {"filled_shells": {"Ag 4d": {"electrons_per_atom": 9.8, "centre_eV": -3.27, "lower_mark_eV": -4.5, "upper_mark_eV": -1.4}, "Hg 5d": {"electrons_per_atom": 10.0, "centre_eV": -6.85, "lower_mark_eV": -7.2, "upper_mark_eV": -5.4}, "Sn 5s": {"electrons_per_atom": 1.2, "centre_eV": -8.83, "lower_mark_eV": -14.0, "upper_mark_eV": -5.0}, "Sn 5p": {"electrons_per_atom": 2.0, "centre_eV": null, "lower_mark_eV": null, "upper_mark_eV": -2.0}, "Se 4p": {"electrons_per_atom": 4.7, "centre_eV": -2.82, "lower_mark_eV": -5.7, "upper_mark_eV": -0.6}, "S 3p": {"electrons_per_atom": 4.8, "centre_eV": -3.22, "lower_mark_eV": -6.1, "upper_mark_eV": -0.8}}, "shares_within_0.3_eV_of_the_valence_band_top_percent": {"S 3p": 42, "Se 4p": 28, "Ag 4d": 25, "Hg 5d": 1, "Sn 5p": 1, "the rest": 2}, "shares_within_0.3_eV_of_the_conduction_band_bottom_percent": {"S 3p": 19, "Sn 5s": 12, "Se 4p": 11, "Ag 4d": 6, "Hg 5d": 1, "the rest": 52}, "shares_of_the_highest_filled_state_percent": {"S 3p": 41, "Se 4p": 31, "Ag 4d": 24, "Hg 5d": 2, "Sn 5p": 1, "the rest": 1}, "shares_of_the_lowest_empty_state_percent": {"Sn 5s": 13, "S 3p": 10, "Se 4p": 9, "Ag 4d": 5, "the rest": 63}}, "ground_state": {"method": "r²SCAN+rVV10", "program": "our DFT code", "energy_above_hull_meV_per_atom": 31, "magnetic_order": "none"}, "notes_on_the_results": {"notes": ["Part of Sn 5p lies far down, among the s bands, which pull its lower mark down to −13.2 eV, and can pull its centre too, which comes out at −6.12 eV, so neither is given as a value.", "At the conduction-band bottom the band is so light that few k-points lie near it, so the shares within 0.3 eV of it may be off by 10 points.", "The rest of the states lies in shells that aren't named, such as most elements' outer s, or in no orbital, as between the atoms. At the conduction-band bottom it is so large that the named shells are a poor description. Most metals' empty p shells aren't projected on, so their neighbours' counts and shares take in part of that weight."]}, "run_times": {"this_property": ["Our DFT code, r²SCAN+rVV10 single point with density of states (8 atoms, 6×6×6 k-mesh, 11×11×11 k-mesh for the density of states): 28 s on 16 vCPUs (AMD EPYC)."]}}